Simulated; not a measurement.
{"formula": "Ca2Ag4Ga3Al", "space_group": "P-4m2", "property": "relaxed structure and formation energy", "method": {"name": "r²SCAN", "program": "dft", "known_error": "On alloys and other crystals with few anions or none in our tests, it missed measured formation enthalpies by 0.05 eV per atom and volumes by 1.5% on average. Its competing phases and elements may have used any of our builds. Put on one zero, their energies agreed within 0.13 meV per atom in nine of ten, but about one magnetic run in fifty ended in another state."}, "notes": ["A learned potential took the relaxation's first steps, and DFT finished it. No distortion of lower symmetry was looked for, except any that an order of spins or orbitals brings, so the crystal may be unstable against one.", "The hull is built from a list of measured and predicted phases of these elements, in the same method. Most of those were relaxed by a learned potential and then loosely by DFT, which in a few left the potential's cell as it was.", "In our tests the cohesive energies of 22 transition metals missed by 0.4 eV per atom on average, and a compound carries its elements' errors in proportion.", "The states at the Fermi level are averaged over about 0.1 eV.", "A label such as Ag1 counts that element's sites, in the structure's order.", "The formation energy is relative to fcc Ca, fcc Ag, α-Ga and fcc Al.", "Our list of phases has no other structure of this formula, so none was compared."], "values": {"formation_energy_eV_per_atom": -0.283, "energy_above_hull_meV_per_atom": 72, "cohesive_energy_eV_per_atom": 3.06, "band_gap_eV": 0.0, "states_at_fermi_level_per_eV_per_atom": 0.46, "unenhanced_sommerfeld_coefficient_mJ_per_K2_per_mol_of_atoms": 1.09, "density_g_per_cm3": 6.08, "volume_Å3_per_atom": 20.43, "magnetic_order": "none", "dimensions_of_bonding": 3, "is_polar": false, "nearest_neighbours_Å": {"Ag–Ga": 2.55, "Ag–Al": 2.63, "Ca–Ga": 3.26}, "neighbours": {"Ca": "6 Ga (4 at 3.26 and 2 at 3.54 Å), 8 Ag (4 at 3.27 and 4 at 3.53 Å) and 2 Al at 3.54 Å", "Ag1 and Ag2": "4 Ga at 2.63 Å, 4 Ag at 3.01 Å and 4 Ca at 3.53 Å [distorted cuboctahedron]", "Ag3": "3 Ga (1 at 2.55 and 2 at 2.63 Å), 2 Al at 2.63 Å and 4 Ca at 3.27 Å", "Ga1": "4 Ag at 2.63 Å, 4 Al at 3.01 Å and 4 Ca at 3.54 Å [distorted cuboctahedron]", "Ga2": "5 Ag (1 at 2.55 and 4 at 2.63 Å) and 4 Ca at 3.26 Å", "Al": "4 Ag at 2.63 Å, 4 Ga at 3.01 Å and 4 Ca at 3.54 Å [distorted cuboctahedron]"}, "lowest_mixture_of_other_formulas": [{"formula": "CaGa2", "space_group": "P6_3/mmc", "share_of_atoms": 0.45, "formation_energy_eV_per_atom": -0.601, "structure_is_from": "the Materials Project"}, {"formula": "CaAg8Al4", "space_group": "I4/mmm", "share_of_atoms": 0.217, "formation_energy_eV_per_atom": -0.183, "structure_is_from": "OQMD"}, {"formula": "CaAg4Al", "space_group": "Cmmm", "share_of_atoms": 0.2, "formation_energy_eV_per_atom": -0.223, "structure_is_by_analogy": true}, {"formula": "Ag", "share_of_atoms": 0.133}], "energy_above_that_mixture_meV_per_atom": 72}, "structure": {"cell": {"a": 4.254, "c": 11.288}, "sites": [["Ca", "2g", 0, 0.5, 0.249], ["Ag", "1a", 0, 0, 0], ["Ag", "1b", 0.5, 0.5, 0], ["Ag", "2g", 0, 0.5, 0.6372], ["Ga", "1c", 0.5, 0.5, 0.5], ["Ga", "2g", 0, 0.5, 0.8629], ["Al", "1d", 0, 0, 0.5]], "relaxed_in": "r²SCAN", "before_relaxation": {"source": "a calculated one from the Alexandria database", "space_group": "P-4m2", "cell": {"a": 4.232, "c": 11.71}, "sites": [["Ca", "2g", 0, 0.5, 0.249], ["Ag", "1a", 0, 0, 0], ["Ag", "1b", 0.5, 0.5, 0], ["Ag", "2g", 0, 0.5, 0.6388], ["Ga", "1c", 0.5, 0.5, 0.5], ["Ga", "2g", 0, 0.5, 0.8598], ["Al", "1d", 0, 0, 0.5]]}}, "notes_on_the_results": {"notes": ["No lower state came from starting with parallel spins."]}, "run_times": {"relaxation_and_ground_state": ["The learned potential PET-MAD, first guess at the structure, which DFT may not use (10 atoms): 11 s on 4 vCPUs (AMD EPYC).", "r²SCAN single point, 5 runs (10 atoms): from 10 s (144 k-points, light settings) to 23 s (432 k-points) on 4 vCPUs (AMD EPYC), summing to 82 s.", "r²SCAN relaxation, 2 runs (10 atoms): 12 s (196 k-points, 4 steps) and 14 s (432 k-points, 5 steps) on 16 vCPUs (AMD EPYC).", "r²SCAN single point with band energies (10 atoms, 256 k-points, bands at 121 k-points): 14 s on 16 vCPUs (AMD EPYC).", "Together these used 17 vCPU-minutes."]}}